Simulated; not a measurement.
{"formula": "ZrOSe", "space_group": "P2_13", "property": "Seebeck coefficient against doping and temperature", "of": {"carriers": "electrons"}, "method": {"name": "Boltzmann equation at a constant relaxation time, on r²SCAN's bands with spin–orbit coupling", "program": "The DFT code and BoltzTraP2 26.3.1", "known_error": "In our only tests with gaps over 1 eV in r²SCAN, on three oxides and TiCoSb, whose gaps reach 2.2 eV, it fell short of all 14 measured coefficients, typically by a third."}, "notes": ["BoltzTraP2 interpolated the bands from 93 k-points that symmetry leaves distinct, and misses further points near the edges by about 2 meV.", "Each mass is that of one parabolic band with as many electrons and the same conductivity or Seebeck coefficient.", "While one sign of carrier conducts, the coefficient depends on how the relaxation time changes with energy, and not on its length. The second set of values has scattering in proportion to the density of states, which in doped crystals missed measurements by more, nearly always falling short, and sometimes had the wrong sign.", "Doping only moves the Fermi level in the static crystal's bands, which is crude at 10²¹ per cm³. Phonon drag and polarons are left out, and whether the crystal can be so doped or so heated isn't calculated.", "The remaining notes are on the crystal's structure and ground state.", "The gap in r²SCAN is typically 20 to 30% too narrow, by our tests."], "caution": "Some of these results are doubtful; see the notes after them.", "structure": {"cell": {"a": 5.845}, "sites": [["Zr", "4a", 0.0779, 0.0779, 0.0779], ["O", "4a", 0.6504, 0.6504, 0.6504], ["Se", "4a", 0.3413, 0.3413, 0.3413]], "relaxed_in": "r²SCAN", "starting_structure": "a calculated one from the Materials Project"}, "values": {"net_doping_per_cm3": [1e+18, 1e+19, 1e+20, 1e+21], "seebeck_coefficient_microvolt_per_K": {"300 K": [-638, -440, -249, -97], "600 K": [-731, -533, -336, -151], "900 K": [-774, -575, -377, -184]}, "seebeck_coefficient_with_scattering_by_density_of_states_microvolt_per_K": {"300 K": [-557, -360, -176, -69], "600 K": [-674, -476, -283, -118], "900 K": [-729, -531, -334, -148]}, "conductivity_over_relaxation_time_1e18_per_ohm_m_s": {"300 K": [0.026, 0.25, 2.4, 19], "600 K": [0.02, 0.2, 1.9, 17], "900 K": [0.016, 0.16, 1.6, 15]}, "fermi_level_above_the_conduction_band_bottom_eV": {"300 K": [-0.12, -0.06, 0.0, 0.1], "600 K": [-0.32, -0.2, -0.07, 0.07], "900 K": [-0.53, -0.35, -0.17, 0.03]}, "conductivity_mass_in_electron_masses": {"300 K": [1.1, 1.1, 1.2, 1.5], "600 K": [1.4, 1.4, 1.4, 1.6], "900 K": [1.7, 1.7, 1.7, 1.9]}, "seebeck_mass_in_electron_masses": {"300 K": [3.1, 3.1, 3.1, 3.5], "600 K": [3.1, 3.1, 3.1, 3.1], "900 K": [2.9, 2.9, 2.9, 2.8]}, "highest_power_factor_over_relaxation_time_1e10_W_per_m_K2_s": {"300 K": 19, "600 K": 40, "900 K": 50}, "doping_at_that_power_factor_per_cm3": {"300 K": 4e+20, "600 K": 8e+20, "900 K": 1e+21}, "seebeck_coefficient_at_that_power_factor_microvolt_per_K": {"300 K": -146, "600 K": -168, "900 K": -184}, "gap_of_these_bands_eV": 2.23}, "ground_state": {"method": "r²SCAN", "program": "dft", "energy_above_hull_meV_per_atom": 34, "magnetic_order": "none"}, "notes_on_the_results": {"notes": ["The bands have a gap of 2.23 eV, against a gap of 2.36 eV without spin–orbit coupling.", "Within 0.3 eV of their bottom, the conduction bands have minima at a point near k = (0.37, 0.37, 0.37) (8 valleys, in one spin–orbit branch), at a point near k = (0.38, 0.37, 0.37) (8 valleys, in one spin–orbit branch, 0.03 eV higher) and at R (one valley, 0.28 eV higher). Here k is in the reciprocal axes of the conventional cell. Valleys with a barrier of under 15 meV between them count as one. Where the coupling parts the spins, a valley that is named for a point may lie beside it.", "The highest power factor is sought among the dopings of 10¹⁷ to 10²¹ per cm³ that give the coefficient the carriers' own sign, and leave the Fermi level within 0.5 eV of the gap. At 900 K it is still rising at one of those limits.", "The remaining notes are on the crystal's structure and ground state.", "An estimate puts this formula's other structure higher. It rests on a stored DFT result in the DFT code's r²SCAN+rVV10, shifted by a fit to the scale of the DFT code's r²SCAN. Only the shift depends on a structure that a learned potential relaxed."]}, "run_times": {"this_property": ["r²SCAN+SOC single point with band energies, 3 runs (12 atoms, 54 k-points): from 12 s (bands at 34 k-points) to 17 s (bands at 77 k-points) on 16 vCPUs, summing to 45 s.", "BoltzTraP2, band interpolation and Boltzmann transport (12 atoms, 24 bands, 93 irreducible k-points): 11 s on 4 vCPUs (Intel Xeon).", "BoltzTraP2, band interpolation and search for valleys (12 atoms, 24 bands, 93 irreducible k-points): 2 s on 4 vCPUs (Intel Xeon).", "Together these used 13 vCPU-minutes."]}}